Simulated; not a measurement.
{"formula": "Hf", "space_group": "Im-3m", "property": "surface energy and work function", "of": {"face": "(1 0 0)", "termination": "Hf, with Hf at 1.77 Å beneath it as cut"}, "method": {"name": "r²SCAN on a slab", "program": "dft", "known_error": "In our r²SCAN tests, work functions were 0.2 eV too low on average and up to 0.7 (37 faces of 16 crystals), and five elements' mean surface energies within 21% of measurement; compounds' are untested."}, "notes": ["The surface stress is rough: in our test on one face of a metal, it went from 0.8 to 1.9 N/m with the mesh and the thickness.", "The cut breaks 47.9 Hf–Hf (3.06 to 3.54 Å) bonds per nm², for the two new faces together.", "The slab is bare and stoichiometric. A learned potential (PET-OMat) chose its cut and starting positions, from which r²SCAN relaxed it. A reconstruction may have been missed, and no other thickness was tried.", "The values leave out spin–orbit coupling.", "The remaining notes are on the crystal's structure and ground state.", "A real form can lie above another if it is made at high pressure or temperature. DFT can also misrank two forms, as r²SCAN puts rutile above anatase, and hcp Co above bcc."], "structure": {"cell": {"a": 3.539}, "sites": [["Hf", "2a", 0, 0, 0]], "relaxed_in": "r²SCAN", "starting_structure": "a calculated one from the Materials Project", "slab": {"atoms": 9, "thickness_A": 15.9, "surface_cell": {"a": 3.54, "b": 3.54, "gamma": 90.0}}}, "values": {"surface_energy_J_per_m2": 1.64, "work_function_eV": 3.23, "tensile_surface_stress_averaged_over_directions_N_per_m": 2.9, "outer_atoms_move_out_from_slab_middle_A": {"Hf": -0.1}}, "measured": ["Measured on Hf (cubic, Im-3m): work function 3.53 eV (high-temperature phase, wire heated in vacuum, thermionic emission).", "Measured on Hf (Im-3m): work function 3.53 eV (above the allotropic transition point)."], "ground_state": {"method": "r²SCAN", "program": "dft", "energy_above_hull_meV_per_atom": 208, "magnetic_order": "none"}, "notes_on_the_results": {"notes": ["The remaining notes are on the crystal's structure and ground state.", "Another structure of this formula, a measured one (COD 1539076) in space group P6_3/mmc, lies 208 meV per atom below the crystal."]}, "run_times": {"this_property": ["The learned potential PET-OMat, first guess at the structure, which DFT may not use (1 atom): 7 s on 4 vCPUs (Intel Xeon).", "The learned potential PET-OMat, screening and relaxations of candidate slabs, 2 runs (at most 112 atoms): 28 s (1 face) and 49 s (7 faces) on 16 vCPUs.", "r²SCAN relaxation in a fixed cell (9 atoms, 121 k-points, cell with vacuum, 7 steps): 15 s on 16 vCPUs (Intel Xeon).", "r²SCAN single point (9 atoms, 256 k-points, cell with vacuum): 88 s on 4 vCPUs (Intel Xeon).", "r²SCAN single point (1 atom, 9,472 k-points): 18 s on 4 vCPUs (AMD EPYC 9R45).", "Together these used 32 vCPU-minutes."]}}